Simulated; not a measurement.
{"material": "La(111) on LaInO₃(100) (orthorhombic perovskite structure)", "family": "metal films on ceramics with which they would react", "design": {"metal": "La(111)", "substrate": "LaInO3(100)"}, "interface": "La(111) on LaInO₃(100) (orthorhombic perovskite structure)", "metal_structure": "fcc", "model": "A clean film on a clean face, at 0 K. It is strained to a common cell with at least six of its atoms to a layer, and never to a smaller one or a multiple of that, even where the two lattices match, so it usually meets the face at many different sites. The work of adhesion is the work to part them, or twice the metal's surface energy if that is less. The contact angle follows from it by the Young–Dupré equation.", "method": "r²SCAN+rVV10 with PAW at 450 eV, in the DFT code. The learned potential PET-MAD searched for the face's reconstruction and the film's placing, and DFT relaxed the lowest that it found, with the ceramic's lower half held and the film's outer layers rigid. There is no dipole correction. Each material's crystal and surface energy, and an insulator's band edges, were calculated once beforehand, and aren't among this design's timed runs.", "check_against_measurements": {"summary": "This method failed its check. On 45 pairs that would react, changes in the work of adhesion were 1.3 J/m² from those of liquid drops, mostly read at second hand, where 0.45 was allowed and predicting none gives 0.94. Under half of the large changes had the right sign. The drops' works were divided by 0.78, for temperature. A real drop lies on the products of its reaction, while this film lies on the unreacted crystal. The angle was not scored, and the height and any barrier are unchecked.", "properties": {}}, "known_limit": "The work to part is the strained film's, while the metal's surface energy is the unstrained one. The contact angle, the cap on the work of adhesion and any interface energy therefore mix the two, and may be biased where the strain changes the film's area by over 5%, as it does in this cell. The size of that bias wasn't calculated.", "warnings": ["A barrier below about 1 eV may be no barrier at all, since r²SCAN's Fermi level stops near its own conduction edge, which lies up to 0.8 eV below HSE06's."], "caution": "Some of these results are doubtful; see the notes after them.", "work_of_adhesion_J_per_m2": 1.7, "work_to_part_J_per_m2": 3.32, "work_to_part_before_sides_relax_J_per_m2": 9.16, "work_to_part_by_PET_MAD_J_per_m2": 3.14, "given_back_as_sides_relax_J_per_m2": {"film": 0.46, "ceramic": 5.39}, "contact_angle_degrees": 0, "metal_surface_energy_J_per_m2": 0.85, "ceramic_surface_energy_mean_of_both_faces_J_per_m2": 1.37, "first_layer_above_highest_ceramic_atom_angstrom": -0.49, "first_layer_to_nearest_ceramic_atom": {"La–O": {"least_angstrom": 2.13, "mean_angstrom": 2.49, "film_atoms": 11, "film_atoms_near_the_least": 9, "near_means_within_angstrom": 0.35}, "La–La": {"least_angstrom": 3.53, "mean_angstrom": 4.08, "film_atoms": 11, "film_atoms_near_the_least": 5, "near_means_within_angstrom": 0.35}, "La–In": {"least_angstrom": 3.02, "mean_angstrom": 3.41, "film_atoms": 11, "film_atoms_near_the_least": 5, "near_means_within_angstrom": 0.35}}, "in_the_top_angstrom_of_a_cell_of_the_bare_face": "3 O, 1 La and 2 In", "area_angstrom2": 141.0, "film_principal_strains": [0.0658, 0.0151], "angle_as_laid_between_film_shortest_in_plane_bond_and_face_shortest_repeat_degrees": 22.3, "k_mesh": [3, 2, 1], "electron_barrier_with_HSE06_edges_eV": 0.84, "ceramic_HSE06_gap_on_its_mesh_eV": 4.39, "barrier_range_over_the_middle_atoms_eV": 1.33, "barrier_definition": "The bulk's HSE06 conduction edge, lined up on the electrostatic potential at the slab's middle atoms, less the slab's r²SCAN+rVV10 Fermi level. The range is the span of those atoms' line-ups. That span is between single sites of a thin, relaxed slab, and isn't the mean's error. In 173 test designs the innermost atoms alone moved the mean by at most about 0.25 eV.", "bulk_HSE06_and_r2SCAN_edges_seconds_on_16_CPUs": 162, "crystals": ["LaInO₃ is indexed in Pnma, with a = 5.934 Å, b = 8.219 Å, c = 5.718 Å, as DFT relaxed it. It started from the Crystallography Open Database's entry 2013696, which PET-MAD relaxed first."], "structure_relaxed_by_PET_MAD": {"cell_angstrom": [[-8.219, 5.718, 0.0], [-8.219, -11.435, 0.0], [0.0, 0.0, 33.247]], "elements": ["O", "O", "O", "O", "O", "O", "La", "La", "La", "O", "O", "O", "In", "In", "In", "In", "In", "In", "O", "O", "O", "La", "La", "La", "O", "O", "O", "O", "O", "O", "O", "O", "O", "O", "O", "O", "La", "La", "La", "O", "O", "O", "In", "In", "In", "In", "In", "In", "O", "O", "O", "La", "La", "La", "O", "O", "O", "O", "O", "O", "O", "O", "O", "O", "O", "O", "La", "La", "La", "O", "O", "O", "In", "In", "In", "In", "In", "In", "O", "O", "O", "La", "La", "La", "O", "O", "O", "O", "O", "O", "O", "O", "O", "O", "O", "O", "La", "La", "La", "O", "O", "O", "In", "In", "In", "In", "In", "In", "O", "O", "O", "La", "La", "La", "O", "O", "O", "O", "O", "O", "La", "La", "La", "La", "La", "La", "La", "La", "La", "La", "La", "La", "La", "La", "La", "La", "La", "La", "La", "La", "La", "La", "La", "La", "La", "La", "La", "La", "La", "La", "La", "La", "La", "La", "La", "La", "La", "La", "La", "La", "La", "La", "La", "La"], "positions_angstrom": [[-12.473, -3.768, 5.5], [-4.254, 1.949, 5.5], [-4.254, -3.768, 5.5], [-8.079, -9.486, 5.5], [-8.079, 1.949, 5.5], [-8.079, -3.768, 5.5], [-10.276, -2.99, 6.146], [-10.276, -8.707, 6.146], [-10.276, 2.728, 6.146], [-6.166, -6.365, 6.036], [-14.385, -6.365, 6.036], [-6.166, -0.647, 6.036], [-8.105, -5.63, 6.436], [-16.324, -5.63, 6.436], [-8.105, 0.088, 6.436], [-12.446, -5.63, 6.436], [-4.227, 0.088, 6.436], [-4.227, -5.63, 6.436], [-10.276, -5.319, 6.503], [-2.057, 0.398, 6.503], [-10.276, 0.398, 6.503], [-14.386, -2.917, 6.546], [-6.167, 2.8, 6.546], [-6.167, -2.917, 6.546], [-11.851, -1.688, 7.494], [-11.851, -7.406, 7.494], [-3.632, -1.688, 7.494], [-8.699, -1.688, 7.493], [-8.699, -7.405, 7.493], [-8.699, 4.03, 7.493], [-12.79, -4.656, 8.282], [-4.57, 1.062, 8.282], [-4.57, -4.656, 8.282], [-7.757, -10.372, 8.28], [-7.757, 1.064, 8.28], [-7.757, -4.654, 8.28], [-10.276, -0.124, 8.975], [-10.276, -5.841, 8.975], [-2.056, -0.124, 8.975], [-6.165, -7.902, 9.017], [-6.165, 3.534, 9.017], [-6.165, -2.184, 9.017], [-8.184, -2.834, 9.302], [-8.184, -8.552, 9.302], [-8.184, 2.884, 9.302], [-12.365, -2.834, 9.303], [-4.146, 2.883, 9.303], [-4.146, -2.834, 9.303], [-10.274, -3.458, 9.425], [-10.274, -9.176, 9.425], [-10.274, 2.26, 9.425], [-14.384, -5.626, 9.75], [-6.165, 0.092, 9.75], [-6.165, -5.626, 9.75], [-11.841, -1.119, 10.513], [-11.841, -6.837, 10.513], [-3.622, -1.119, 10.513], [-8.706, -1.119, 10.513], [-8.706, -6.837, 10.513], [-8.706, 4.599, 10.513], [-12.653, -3.996, 11.167], [-4.633, 1.752, 11.198], [-4.642, -3.925, 11.152], [-7.726, -9.675, 11.208], [-7.679, 1.778, 11.163], [-7.804, -3.972, 11.195], [-10.262, -2.768, 11.836], [-10.316, -8.484, 11.908], [-2.046, -2.731, 11.911], [-6.143, -6.337, 12.186], [-14.392, -6.3, 12.177], [-6.184, -0.632, 12.416], [-8.239, -5.81, 12.312], [-0.003, 0.015, 12.38], [-8.277, 0.06, 12.289], [-12.272, -5.801, 12.368], [-4.137, -0.004, 12.319], [-12.234, 0.074, 12.244], [-10.236, -5.068, 12.557], [-2.078, 0.677, 12.603], [-10.252, 0.733, 12.675], [-14.201, -2.899, 12.551], [-6.151, 2.825, 12.793], [-6.354, -3.081, 12.861], [-11.893, -1.719, 13.389], [-12.053, -7.71, 13.406], [-3.507, -1.685, 13.538], [-8.609, -1.713, 13.447], [-8.802, -7.572, 13.457], [-8.774, 3.941, 13.548], [-12.419, -4.777, 14.229], [-4.514, 0.987, 14.356], [-4.694, -4.589, 13.975], [-8.061, -10.611, 14.46], [-7.689, 1.297, 14.1], [-7.761, -4.894, 14.214], [-10.294, -0.836, 14.914], [-10.034, -5.145, 14.938], [-2.098, -0.204, 14.849], [-6.318, -8.418, 14.837], [-6.186, 3.932, 15.545], [-5.871, -2.465, 15.254], [-5.746, -2.751, 17.486], [-8.555, -8.59, 15.336], [-8.381, 2.781, 15.486], [-14.936, -2.392, 18.152], [-12.258, -8.544, 15.438], [-3.682, -3.202, 15.248], [-10.266, -3.071, 15.784], [-10.726, -9.226, 19.054], [-10.169, 1.164, 19.131], [-14.127, -4.974, 15.587], [-6.436, -0.301, 15.152], [-5.925, -6.112, 15.204], [-12.068, -0.26, 16.396], [-12.794, -6.033, 17.814], [-2.452, -0.206, 17.298], [-8.561, -0.903, 16.741], [-9.356, -5.226, 17.501], [-8.35, 4.507, 18.98], [-14.608, -7.568, 17.894], [-18.558, -8.076, 18.249], [-20.368, -11.544, 18.517], [-12.959, -4.429, 19.454], [-20.658, -5.069, 18.545], [-22.043, -8.093, 20.479], [-24.108, -11.078, 19.267], [-17.108, -4.693, 18.397], [-16.296, -11.209, 18.599], [-25.723, -8.642, 17.734], [-18.928, -1.352, 18.1], [-12.965, -6.362, 22.134], [-16.394, -6.676, 21.324], [-18.464, -10.147, 21.519], [-19.777, -13.858, 21.785], [-18.818, -3.36, 21.427], [-19.881, -6.753, 22.167], [-22.1, -10.797, 22.192], [-15.382, -2.921, 21.704], [-22.62, -4.278, 21.737], [-24.589, -7.72, 22.048], [-26.128, -11.094, 21.856], [-9.5, -3.626, 24.727], [-13.236, -4.146, 24.727], [-14.731, -7.785, 24.727], [-16.225, -11.423, 24.727], [-15.478, -1.027, 24.727], [-16.972, -4.666, 24.727], [-18.467, -8.304, 24.727], [-19.961, -11.943, 24.727], [-19.214, -1.547, 24.727], [-20.708, -5.186, 24.727], [-22.203, -8.824, 24.727], [-12.987, -6.398, 27.746], [-16.723, -6.918, 27.746], [-18.218, -10.557, 27.746], [-11.493, -2.76, 27.746], [-18.965, -3.8, 27.746], [-20.459, -7.438, 27.746], [-21.954, -11.077, 27.746], [-15.229, -3.28, 27.746], [-14.482, -10.037, 27.746], [-24.195, -7.958, 27.746], [-17.47, -0.161, 27.746]]}, "structure_relaxed_by_DFT": {"cell_angstrom": [[-8.219, 5.718, 0.0], [-8.219, -11.435, 0.0], [0.0, 0.0, 33.247]], "elements": ["O", "O", "O", "O", "O", "O", "La", "La", "La", "O", "O", "O", "In", "In", "In", "In", "In", "In", "O", "O", "O", "La", "La", "La", "O", "O", "O", "O", "O", "O", "O", "O", "O", "O", "O", "O", "La", "La", "La", "O", "O", "O", "In", "In", "In", "In", "In", "In", "O", "O", "O", "La", "La", "La", "O", "O", "O", "O", "O", "O", "O", "O", "O", "O", "O", "O", "La", "La", "La", "O", "O", "O", "In", "In", "In", "In", "In", "In", "O", "O", "O", "La", "La", "La", "O", "O", "O", "O", "O", "O", "O", "O", "O", "O", "O", "O", "La", "La", "La", "O", "O", "O", "In", "In", "In", "In", "In", "In", "O", "O", "O", "La", "La", "La", "O", "O", "O", "O", "O", "O", "La", "La", "La", "La", "La", "La", "La", "La", "La", "La", "La", "La", "La", "La", "La", "La", "La", "La", "La", "La", "La", "La", "La", "La", "La", "La", "La", "La", "La", "La", "La", "La", "La", "La", "La", "La", "La", "La", "La", "La", "La", "La", "La", "La"], "positions_angstrom": [[-12.473, -3.768, 5.5], [-4.254, 1.949, 5.5], [-4.254, -3.768, 5.5], [-8.079, -9.486, 5.5], [-8.079, 1.949, 5.5], [-8.079, -3.768, 5.5], [-10.276, -2.99, 6.146], [-10.276, -8.707, 6.146], [-10.276, 2.728, 6.146], [-6.166, -6.365, 6.036], [-14.385, -6.365, 6.036], [-6.166, -0.647, 6.036], [-8.105, -5.63, 6.436], [-16.324, -5.63, 6.436], [-8.105, 0.088, 6.436], [-12.446, -5.63, 6.436], [-4.227, 0.088, 6.436], [-4.227, -5.63, 6.436], [-10.276, -5.319, 6.503], [-2.057, 0.398, 6.503], [-10.276, 0.398, 6.503], [-14.386, -2.917, 6.546], [-6.167, 2.8, 6.546], [-6.167, -2.917, 6.546], [-11.851, -1.688, 7.494], [-11.851, -7.406, 7.494], [-3.632, -1.688, 7.494], [-8.699, -1.688, 7.493], [-8.699, -7.405, 7.493], [-8.699, 4.03, 7.493], [-12.79, -4.656, 8.282], [-4.57, 1.062, 8.282], [-4.57, -4.656, 8.282], [-7.757, -10.372, 8.28], [-7.757, 1.064, 8.28], [-7.757, -4.654, 8.28], [-10.276, -0.124, 8.975], [-10.276, -5.841, 8.975], [-2.056, -0.124, 8.975], [-6.165, -7.902, 9.017], [-6.165, 3.534, 9.017], [-6.165, -2.184, 9.017], [-8.184, -2.834, 9.302], [-8.184, -8.552, 9.302], [-8.184, 2.884, 9.302], [-12.365, -2.834, 9.303], [-4.146, 2.883, 9.303], [-4.146, -2.834, 9.303], [-10.274, -3.458, 9.425], [-10.274, -9.176, 9.425], [-10.274, 2.26, 9.425], [-14.384, -5.626, 9.75], [-6.165, 0.092, 9.75], [-6.165, -5.626, 9.75], [-11.841, -1.119, 10.513], [-11.841, -6.837, 10.513], [-3.622, -1.119, 10.513], [-8.706, -1.119, 10.513], [-8.706, -6.837, 10.513], [-8.706, 4.599, 10.513], [-12.707, -4.009, 11.137], [-4.647, 1.743, 11.167], [-4.649, -3.914, 11.147], [-7.703, -9.658, 11.195], [-7.714, 1.79, 11.139], [-7.81, -3.969, 11.178], [-10.25, -2.752, 11.86], [-10.302, -8.482, 11.917], [-2.038, -2.72, 11.902], [-6.152, -6.331, 12.144], [-14.396, -6.257, 12.177], [-6.183, -0.65, 12.276], [-8.242, -5.801, 12.319], [-0.017, 0.051, 12.363], [-8.267, 0.07, 12.29], [-12.264, -5.799, 12.356], [-4.147, -0.01, 12.331], [-12.25, 0.095, 12.252], [-10.244, -5.055, 12.501], [-2.093, 0.675, 12.547], [-10.256, 0.754, 12.645], [-14.166, -2.884, 12.584], [-6.157, 2.846, 12.727], [-6.371, -3.058, 12.877], [-11.88, -1.721, 13.321], [-12.064, -7.726, 13.374], [-3.494, -1.707, 13.525], [-8.637, -1.682, 13.434], [-8.803, -7.546, 13.462], [-8.726, 3.976, 13.491], [-12.463, -4.754, 14.181], [-4.521, 0.951, 14.347], [-4.659, -4.615, 14.032], [-8.139, -10.561, 14.456], [-7.666, 1.328, 14.047], [-7.793, -4.818, 14.19], [-10.355, -0.73, 14.894], [-10.065, -5.079, 14.917], [-2.103, -0.181, 14.838], [-6.369, -8.369, 14.884], [-6.16, 3.854, 15.41], [-5.907, -2.4, 15.188], [-5.822, -2.796, 17.459], [-8.554, -8.542, 15.361], [-8.284, 2.893, 15.413], [-14.91, -2.314, 18.264], [-12.295, -8.581, 15.4], [-3.773, -3.117, 15.265], [-10.254, -2.981, 15.694], [-10.741, -9.221, 19.02], [-10.157, 1.154, 19.107], [-14.155, -5.035, 15.508], [-6.479, -0.235, 15.237], [-5.999, -6.085, 15.266], [-12.135, -0.437, 16.431], [-12.761, -5.948, 17.604], [-2.379, -0.173, 17.272], [-8.668, -0.718, 16.735], [-9.408, -5.232, 17.34], [-8.271, 4.446, 18.936], [-14.512, -7.619, 17.89], [-18.481, -8.123, 18.125], [-20.367, -11.543, 18.539], [-12.711, -4.408, 19.275], [-20.631, -5.089, 18.508], [-21.955, -8.152, 20.439], [-24.165, -10.965, 19.235], [-17.069, -4.738, 18.457], [-16.249, -11.239, 18.684], [-25.778, -8.603, 17.652], [-18.848, -1.385, 17.987], [-13.004, -6.222, 22.163], [-16.386, -6.9, 21.307], [-18.408, -10.121, 21.49], [-19.618, -13.834, 21.717], [-19.027, -3.254, 21.374], [-19.838, -6.691, 22.118], [-21.989, -10.809, 22.201], [-15.326, -2.916, 21.595], [-22.655, -4.304, 21.796], [-24.538, -7.712, 22.071], [-26.032, -11.242, 21.896], [-9.51, -3.656, 24.839], [-13.246, -4.176, 24.839], [-14.74, -7.815, 24.839], [-16.235, -11.453, 24.839], [-15.488, -1.057, 24.839], [-16.982, -4.696, 24.839], [-18.476, -8.334, 24.839], [-19.971, -11.973, 24.839], [-19.224, -1.577, 24.839], [-20.718, -5.216, 24.839], [-22.212, -8.854, 24.839], [-12.997, -6.428, 27.859], [-16.733, -6.948, 27.859], [-18.227, -10.587, 27.859], [-11.503, -2.79, 27.859], [-18.975, -3.83, 27.859], [-20.469, -7.468, 27.859], [-21.963, -11.107, 27.859], [-15.239, -3.31, 27.859], [-14.491, -10.067, 27.859], [-24.205, -7.988, 27.859], [-17.48, -0.191, 27.859]]}, "work_of_adhesion_is_capped": "The calculated work to part is larger than the metal's own work of cohesion, so the work of adhesion is the latter. The work to part is the interface's, and a margin of under about 0.1 J/m² doesn't settle which would break first.", "notes_on_the_results": {"warnings": ["This interface has reacted: the film has pulled 1 In and 3 O out of place, breaking each one's shortest bond to the ceramic. So these works are not those of an intact interface.", "The first layer's atoms have moved sideways against one another by 0.5 Å in rms, so that layer has turned or rearranged under the rest of the film, and the results are for that structure. In PET-MAD this placing takes 3.14 J/m² to part, against a median of 2.94 for all 16.", "The ceramic's top, from which the height is taken, is at its highest O, and 2.97 Å above the bare face's. Of the atoms in its outer 1 Å, 9 of 11 O have risen by 0.27 to 3.50 Å, 5 of 6 In have risen by 0.16 to 3.06 Å and 2 of 3 La have sunk by 0.23 to 0.26 Å. The rest have kept their heights within 0.1 Å.", "Relaxed from where they part, the two sides would give 4.41 J/m². The work to part is less, since a side lies lower when it's relaxed as it was first made.", "In every placing that PET-MAD tried, some atom left its layer, so this interface is not abrupt.", "By PET-MAD's energies of known phases, these two would react, by 0.84 eV an atom. This is their contact before any new phase has grown."]}, "run_times": ["search of a film's placings with PET-MAD (164 atoms): 571 s on 16 vCPUs (AMD EPYC).", "r²SCAN+rVV10 relaxation of a slab, 7 runs (44 to 164 atoms): 94 to 4,108 s each on 16 vCPUs (AMD EPYC, Intel Xeon).", "r²SCAN+rVV10 levels of a slab (164 atoms): 176 s on 16 vCPUs (AMD EPYC)."]}